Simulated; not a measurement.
{"formula": "CuZn2AlSe4", "space_group": "I-42m", "property": "point defect", "of": {"defect": "N on Se's site"}, "method": {"name": "r²SCAN supercell at one k-point, searched from several starting structures in PBEsol, corrected for its size, and set against HSE06's band edges", "program": "VASP 6.6.1, with our DFT code for the band edges and the permittivity, and pydefect 0.10.1 for the correction", "known_error": "Twenty-four acceptors' levels were 0.26 eV from measured ones on average, and mostly too deep, and localised holes were up to 0.8 eV too deep; formation energies were 0.5 eV off for Schottky and Frenkel pairs, nearly all in halides, and a like calculation of neutral oxygen vacancies was 0.8 eV off."}, "notes": ["Charges from +1 to −1 were calculated, in a supercell of 48 atoms whose images lie 10.5 Å apart. There, at one mean-value k-point, away from Γ, VASP relaxed eight defect structures with PBEsol, and then, with r²SCAN, the best at each charge that the defect held. A relaxation stops, often at its first step in the second functional, once it is predicted to gain under 4 meV more in the first or 8 meV in the second, and that gain is counted. One that runs out of steps may have up to 50 meV left. The size correction (after Kumagai and Oba) uses a static permittivity of 9.3.", "N₂ is taken as no richer than at 1000 K and 1 bar, and all else is at 0 K.", "Only the nearest neighbours are listed, so longer bonds may be left out.", "The remaining notes are on the crystal's structure and ground state.", "r²SCAN puts Cu's and Ag's filled d levels too high, so such a compound's gap is typically 0.6 to 1.1 eV too narrow, and can close."], "caution": "Some of these results are doubtful; see the notes after them.", "values": {"host_band_gap_eV": 2.24, "stable_charges": [0, -1], "further_charges_may_be_stable": true, "transition_levels": [{"charges": "0/-1", "above_valence_band_eV": 0.43, "below_conduction_band_eV": 1.81, "kind": "hole localised at the defect"}], "formation_energy_with_fermi_level_at_valence_band_top_eV": {"0": 2.98, "-1": 3.4}, "formation_energy_with_fermi_level_in_mid_gap_eV": 2.28, "growth_for_these_energies": {"favours_the_defect": "most", "chemical_potentials_from_elements_at_0_K_eV": {"N": -1.03, "Se": -0.35}, "in_equilibrium_with": ["N₂ gas at 1000 K and 1 bar", "solid ZnSe from the Materials Project", "solid AlN from the Materials Project", "solid Cu₃Se₂ from the Materials Project"]}, "unpaired_electrons": {"0": 1, "-1": 0}, "capture_of_a_carrier": {"charge_before": 0, "captures": "electron", "zero_phonon_line_eV": 1.81, "relaxation_energy_eV": 0.2, "mean_phonon_energy_meV": 36, "huang_rhys_factor": 5.6, "classical_barrier_to_nonradiative_capture_eV": 3.22, "emission_peak_if_radiative_eV": 1.61, "emission_width_at_300_K_eV": 0.26}}, "structure": {"cell": {"a": 5.633, "c": 11.182}, "sites": [["Cu", "2a", 0, 0, 0], ["Zn", "4d", 0, 0.5, 0.25], ["Al", "2b", 0, 0, 0.5], ["Se", "8i", 0.2485, 0.2485, 0.3781]], "relaxed_in": "r²SCAN", "starting_structure": "a calculated one, made by putting other elements into a structure from the Materials Project or the Crystallography Open Database and relaxing it with the learned potential PET-OMat"}, "ground_state": {"method": "r²SCAN", "program": "our DFT code", "energy_above_hull_meV_per_atom": 0, "magnetic_order": "none"}, "notes_on_the_results": {"notes": ["Aligned by the mean electrostatic potential, HSE06's valence-band top lies 0.62 eV below r²SCAN's, and its conduction-band bottom 0.14 eV above r²SCAN's, whose gap is 1.48 eV with the supercell's settings. Unless it is said below, a deep level stays put while those edges move, so its depth changes by that edge's shift.", "At the level (0/−1) the hole is localised on a single Cu (one with 1 N and 3 Se neighbours). Its energy is taken from the orbital that it empties, in the distorted cell with that orbital filled, since r²SCAN would spread it out, and moves with the valence-band top from r²SCAN to HSE06. It isn't known whether the defect can turn positive, since no starting structure put a second hole into the first one's distortion.", "At a charge of −1, it has 1 Al at 1.83 Å, 2 Zn at 1.97 Å and 1 Cu at 1.99 Å, where Se had 1 Al at 2.40 Å, 1 Cu at 2.42 Å and 2 Zn at 2.45 Å. At a charge of 0 the defect has the localised hole. 71% of its orbital is on one Cu, with 6% on one N nearby. The Cu's bond to N, of 1.99 Å, hardly changes, and its 3 bonds to Se, of 2.58 to 2.65 Å, change by between −0.11 and +0.05 Å.", "At a charge of 0 the defect can capture an electron from the conduction-band bottom, which frees 1.81 eV. The atoms then move, by 2.1 amu^½ Å in mass-weighted distance, and give 0.20 eV to phonons, so the emission peaks at 1.61 eV. Of that relaxation, 0.08 eV is the correction for the cell's size, mostly for the ions' polarisation beyond it. The motion and its forces are only those within the cell. By the forces that set off that motion, the phonons' mean energy is 36 meV, and so the Huang–Rhys factor is 5.6. That makes the band 0.20 eV wide at half its height in the cold, and 0.26 eV at 300 K. The two states' parabolas cross 3.2 eV up, which is the classical barrier to capture without light. Any error in HSE06's gap passes into these energies. Stiff modes rule the phonons' mean energy, so the Huang–Rhys factor is a lower bound. In our tests in GaN, this method's emission peaks were 0.15 to 0.9 eV too low.", "With the Fermi level at the valence-band top, the formation energy is 4.64 eV at a charge of +1. By these runs that charge is never stable, and in a larger cell the defect may not keep it."]}, "run_times": {"this_property": ["Our DFT code, r²SCAN single point (8 atoms, 75 k-points): 11 s on 4 vCPUs (AMD EPYC).", "Our DFT code, HSE06 single point (8 atoms, 75 k-points): 30 s on 16 vCPUs (AMD EPYC).", "Our DFT code, r²SCAN single point with band energies (8 atoms, 5×5×5 k-mesh, bands at 4 k-points): 12 s on 4 vCPUs (AMD EPYC).", "Our DFT code, r²SCAN DFPT Γ-point phonons, permittivity and Born charges with their ground state (8 atoms, 147 k-points, further k-points of its own for the field's response): 46 s on 16 vCPUs (AMD EPYC).", "pydefect, finite-size charge corrections, 10 runs: 2 to 3 s each on 4 vCPUs (AMD EPYC), summing to 22 s.", "Its runs, timed or not, include those on the perfect crystal, and any on an element, but not those behind its hull of competing phases."]}}